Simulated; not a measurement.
{"formula": "CsBa2SnS4Cl", "space_group": "P2_1/c", "property": "relaxed structure and ground state", "method": {"name": "PBE", "program": "dft", "in_general": "The crystal is relaxed with density functional theory in a plane-wave PAW code, using PBE, a GGA functional, with spin. DFT starts from a learned potential's guess (PET-MAD or PET-OMat) where that lies near the starting structure, and from the starting structure too where the guess goes far. A few collinear magnetic orders are tried wherever a moment survives, and the relaxation keeps the starting symmetry unless such an order lowers it. All this is at 0 K, for perfectly ordered crystals, without zero-point energy, spin–orbit coupling, a Hubbard U or long-range dispersion forces."}, "values": {"volume_Å3_per_atom": 32.12, "density_g_per_cm3": 3.96, "formation_energy_eV_per_atom": -1.586, "band_gap_eV": 2.52, "least_direct_gap_eV": 2.53, "magnetic_order": "none"}, "structure": {"cell": {"a": 10.075, "b": 8.984, "c": 12.78, "beta": 91.16}, "sites": [["Cs", "4e", 0.0233, 0.0886, 0.3268], ["Ba", "4e", 0.2486, 0.6008, 0.4782], ["Ba", "4e", 0.48, 0.0959, 0.3205], ["Sn", "4e", 0.2598, 0.1874, 0.5979], ["S", "4e", 0.062, 0.1742, 0.0566], ["S", "4e", 0.2845, 0.1254, 0.7819], ["S", "4e", 0.2872, 0.5372, 0.9977], ["S", "4e", 0.4453, 0.1539, 0.0624], ["Cl", "4e", 0.2868, 0.6688, 0.722]], "relaxed_in": "PBE", "starting_structure": "a measured one from the Crystallography Open Database", "before_relaxation": {"space_group": "P2_1/c", "cell": {"a": 9.946, "b": 8.793, "c": 12.532, "beta": 90.75}, "sites": [["Cs", "4e", 0.0214, 0.0842, 0.3283], ["Ba", "4e", 0.2477, 0.602, 0.4766], ["Ba", "4e", 0.4796, 0.0921, 0.3224], ["Sn", "4e", 0.2576, 0.1886, 0.5996], ["S", "4e", 0.0596, 0.1749, 0.0592], ["S", "4e", 0.2813, 0.1278, 0.7847], ["S", "4e", 0.2826, 0.5386, 0.9997], ["S", "4e", 0.4465, 0.1598, 0.0626], ["Cl", "4e", 0.2836, 0.6718, 0.726]]}}, "measured": ["Measured at 153 K: a = 9.946 Å, b = 8.793 Å, c = 12.532 Å and β = 90.75° (Li et al., Journal of Solid State Chemistry, 2015; COD 1561913). The relaxed volume is 5.5% larger. In the measured cell, the relaxed fractional coordinates put every atom within 0.07 Å of its measured place."], "notes_on_the_results": {"notes": ["Relaxed CsBa₂SnS₄Cl: space group P2_1/c, 36 atoms in the primitive cell, 32.12 Å³ per atom, 3.96 g/cm³", "Neighbours: Cs has 7 S at 3.57 to 4.11 Å, 2 Cl at 3.79 and 3.85 Å and 1 Sn at 3.91 Å. Ba1 has 6 S at 3.17 to 3.28 Å and 2 Cl at 3.19 and 3.90 Å. Ba2 has 2 Cl at 3.21 and 3.31 Å, 6 S (5 at 3.22 to 3.38 and 1 at 3.84 Å) and 1 Sn at 3.79 Å [1 more S at 4.31 Å]. Sn has 4 S (2 at 2.40, 1 at 2.41 and 1 at 2.42 Å) [SnS₄ tetrahedron, angles 105 to 115°]. S1 has 1 Sn at 2.40 Å, 2 Ba at 3.22 and 3.27 Å and 3 Cs (1 at 3.57, 1 at 3.64 and 1 at 4.11 Å). S2 and S3 have 1 Sn at 2.41 to 2.42 Å, 3 Ba at 3.22 to 3.38 Å and 2 Cs at 3.59 to 3.91 Å. S4 has 1 Sn at 2.40 Å and 4 Ba (3 at 3.17 to 3.35 and 1 at 3.84 Å). Cl has 4 Ba (3 at 3.19 to 3.31 and 1 at 3.90 Å) and 2 Cs at 3.79 and 3.85 Å.", "Formation energy: −1.586 eV per atom, from bcc Cs (space group Im-3m), bcc Ba (space group Im-3m), grey Sn (space group Fd-3m), orthorhombic S₈ (space group Fddd) and Cl₂ molecules.", "Magnetism: no moments survive from a start with parallel spins.", "Band gap (PBE): 2.52 eV, indirect, from the zone-boundary point k = (0, 0.5, 0.5) to Γ. The least direct gap is 2.53 eV, at Γ. Here k is in the reciprocal axes of the conventional cell."]}, "run_times": {"this_calculation": ["The learned potential PET-MAD, first guess at the structure, which DFT may not use (36 atoms): 11 s on 4 vCPUs (Intel Xeon).", "PBE single point, 2 runs (36 atoms): 18 s (12 k-points, spin-polarised) and 26 s (36 k-points) on 16 vCPUs (Intel Xeon).", "PBE relaxation (36 atoms, 12 k-points, 5 steps): 31 s on 16 vCPUs (Intel Xeon).", "PBE single point with band energies, 2 runs (36 atoms, 8 k-points): 22 s (bands at 23 k-points) and 37 s (bands at 34 k-points) on 16 vCPUs (Intel Xeon).", "Together these used 36 vCPU-minutes."]}}